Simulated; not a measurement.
{"formula": "NaNH2", "space_group": "Fddd", "property": "surface energy and band edges", "of": {"face": "(1 0 1)", "termination": "H, with Na at 0.26 Å beneath it as cut"}, "method": {"name": "r²SCAN on a slab, with HSE06 for the band edges that are marked so", "program": "dft", "known_error": "In our tests on ten faces, ionisation energies were on average 0.4 eV off in HSE06 and 0.8 in r²SCAN, and up to 1.1 and 1.7 too low (MgO), and seven faces' affinities 0.3 and 0.4 eV off on average, and up to 0.9 and 1.2; the surface energy is untested."}, "notes": ["The band edges are the crystal's own, and leave out the face's states in the gap.", "The cut breaks 6.9 Na–N (2.41 Å) bonds per nm², for the two new faces together.", "The slab is bare and stoichiometric. A learned potential (PET-OMat) chose its cut and starting positions, from which r²SCAN relaxed it, with its middle held. A reconstruction may have been missed.", "The remaining notes are on the crystal's structure and ground state.", "The gap in r²SCAN is typically 20 to 30% too narrow, by our tests."], "caution": "Some of these results are doubtful; see the notes after them.", "structure": {"origin_choice": 2, "cell": {"a": 7.843, "b": 9.01, "c": 10.192}, "sites": [["Na", "16g", 0.125, 0.125, 0.272], ["N", "16e", 0.366, 0.125, 0.125], ["H", "32h", 0.051, 0.3399, 0.804]], "relaxed_in": "r²SCAN", "starting_structure": "a measured one, of the deuterated compound, from the Crystallography Open Database", "slab": {"atoms": 96, "thickness_A": 18.6, "surface_cell": {"a": 6.43, "b": 9.01, "gamma": 90.0}}}, "values": {"surface_energy_J_per_m2": 0.14, "ionisation_energy_eV": 4.27, "electron_affinity_eV": 1.87, "ionisation_energy_hse06_eV": 4.88, "electron_affinity_hse06_eV": 1.56, "gap_at_face_eV": 2.26, "filled_surface_states_above_valence_top_eV": 0.14, "tensile_surface_stress_averaged_over_directions_N_per_m": 0.0, "outer_atoms_move_out_from_slab_middle_A": {"H": 0.0}}, "ground_state": {"method": "r²SCAN", "program": "dft", "energy_above_hull_meV_per_atom": 0, "magnetic_order": "none"}, "notes_on_the_results": {"notes": ["Relaxing moves H atoms by up to 1.1 Å, so the values are of a face that has rearranged, and may no longer end as it was cut.", "The face is weakly bound and r²SCAN lacks long-range dispersion forces, so its surface energy may be too low."]}, "run_times": {"this_property": ["The learned potential PET-OMat, first guess at the structure, which DFT may not use (16 atoms): 11 s on 4 vCPUs (AMD EPYC).", "The learned potential PET-OMat, screening and relaxations of candidate slabs, 3 runs (at most 128 atoms): from 2.9 min (1 face) to 14 min (12 faces) on 16 vCPUs (AMD EPYC), summing to 22 min.", "r²SCAN relaxation in a fixed cell, 6 runs (cell with vacuum): from 9 s (48 atoms, 9 k-points, 6 steps) to 21 s (96 atoms, 6 k-points, 4 steps) on 16 vCPUs (AMD EPYC), summing to 1.7 min.", "r²SCAN single point, 8 runs (cell with vacuum): from 6 s (48 atoms, 9 k-points) to 19 s (96 atoms, 12 k-points) on 16 vCPUs (AMD EPYC), summing to 96 s.", "r²SCAN single point, 4 runs: from 7 s (16 atoms, 80 k-points) to 25 s (64 atoms, 4 k-points, cell with vacuum) on 4 vCPUs (AMD EPYC), summing to 49 s.", "r²SCAN single point with band energies, 3 runs (cell with vacuum): from 26 s (64 atoms, 16 k-points, bands at 29 k-points) to 41 s (96 atoms, 12 k-points, bands at 14 k-points) on 16 vCPUs (AMD EPYC), summing to 98 s.", "r²SCAN single point with band energies, 2 runs (16 atoms, bands at 1 k-point): 5 s (45 k-points) and 6 s (4×4×4 k-mesh) on 4 vCPUs (AMD EPYC).", "HSE06 single point with band energies (16 atoms, 4×4×4 k-mesh, bands at 1 k-point): 8 s on 16 vCPUs (AMD EPYC).", "HSE06 single point, 3 runs (cell with vacuum): from 22 s (48 atoms, 9 k-points) to 29 s (48 atoms, 6 k-points) on 16 vCPUs (AMD EPYC), summing to 79 s.", "Together these used 7.6 vCPU-hours.", "These runs were for 3 cuts of its faces together."]}}